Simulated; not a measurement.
{"formula": "SnS2", "space_group": "P6_3mc", "property": "doping limits", "method": {"name": "r²SCAN+rVV10 supercells of the charged native defects, at one k-point, corrected for their size, and set against HSE06's band edges", "program": "VASP 6.6.1, with our DFT code for the band edges and the permittivity, and pydefect 0.10.1 for the correction", "known_error": "Where two crystals' limits differed by 0.75 eV or more, the one with the lower value had reached the higher measured carrier density in 26 of 26 p-type pairs, mostly against three oxides, and 36 of 47 n-type ones, and in wide gaps the limits can be too hopeful by 0.7 eV or more."}, "notes": ["The limits are from vacancies of Sn and S; interstitial Sn and S; the antisites S on Sn and Sn on S. Net charges are in brackets, with any spin. With its electrons paired, each is taken at its usual charges. Unpaired electrons are tried where one of those states has a level for them. A listed state needn't be the defect's stable one anywhere in the gap, and at a high charge may include carriers that the host traps beside it. The supercell has 54 atoms, and its images lie 11.0 Å apart. There, at one mean-value k-point, away from Γ, VASP relaxed 29 defect structures with PBEsol, and then, with r²SCAN+rVV10, each defect's best at each charge that it held. A relaxation stops, often at its first step in the second functional, once it is predicted to gain under 4 meV more in the first or 8 meV in the second, and that gain is counted. One that runs out of steps may have up to 50 meV left. The size correction (after Kumagai and Oba) uses a static permittivity of 5.5 to 16.8 by axis.", "A limit is the Fermi level at which the first of these native defects costs nothing, and says nothing of whether a dopant dissolves or is shallow.", "The remaining notes are on the crystal's structure and ground state.", "The gap in r²SCAN+rVV10 is typically 20 to 30% too narrow, by our tests."], "values": {"host_band_gap_eV": 2.15, "p_type_limit_above_valence_band_eV": 0.85, "n_type_limit_below_conduction_band_eV": -0.99, "growth_for_these_limits": "the best for each doping"}, "structure": {"cell": {"a": 3.661, "c": 11.943}, "sites": [["Sn", "2b", "1/3", "2/3", 0], ["S", "2a", 0, 0, 0.1227], ["S", "2b", "1/3", "2/3", 0.3774]], "relaxed_in": "r²SCAN+rVV10", "starting_structure": "a calculated one from the Materials Project"}, "ground_state": {"method": "r²SCAN+rVV10", "program": "our DFT code", "energy_above_hull_meV_per_atom": 0, "magnetic_order": "none"}, "notes_on_the_results": {"notes": ["Aligned by the mean electrostatic potential, HSE06's valence-band top lies 0.39 eV below r²SCAN+rVV10's, and its conduction-band bottom 0.19 eV above r²SCAN+rVV10's, whose gap is 1.57 eV with the supercell's settings. These values leave out spin–orbit coupling, which hardly changes the ground state's gap. The chemical potentials are bounded by the crystal's competing phases, calculated in our DFT code with r²SCAN+rVV10 at 0 K. Any lower form of its own formula is ignored.", "p-type limit: 0.85 eV, counted from the valence-band top into the gap. With the Fermi level there, interstitial Sn (4+) costs nothing. This is in the growth that favours p-type doping most, with chemical potentials, counted from the elements at 0 K, of −1.56 eV for Sn and 0.00 eV for S, in equilibrium with elemental S.", "In that growth, with the Fermi level at the valence-band top, the formation energies, in the order in which the donors would pin it, are −3.41 eV for interstitial Sn (4+), −2.34 eV for interstitial Sn (3+, spin 1/2), −1.30 eV for interstitial Sn (2+), −0.49 eV for the S vacancy (2+), 0.74 eV for the S vacancy (+, spin 1/2) and 1.47 eV for S on Sn (+, spin 1/2). Interstitial Sn (4+) has 6 S at 2.55 to 2.58 Å.", "n-type limit: −0.99 eV, counted from the conduction-band bottom into the gap, and so inside the band. Only with the Fermi level there would the S vacancy (2−) and the Sn vacancy (4−) cost nothing. This is in the growth that favours n-type doping most, with chemical potentials, counted from the elements at 0 K, of −0.80 eV for Sn and −0.38 eV for S.", "In that growth, with the Fermi level at the conduction-band bottom, the formation energies, in the order in which the acceptors would pin it, are 1.99 eV for the S vacancy (2−), 3.98 eV for the Sn vacancy (4−), 3.74 eV for the Sn vacancy (3−, spin 1/2) and 3.31 eV for Sn on S (2−). Where a defect costs more at a greater charge, by these energies it never takes that charge with the Fermi level in the gap. Around the S vacancy (2−), its 3 nearest Sn (at first 2.57 Å away) move by up to 0.4 Å outwards and 0.4 Å inwards.", "S on Sn (2+) is left out, since it doesn't hold that charge here, and takes electrons from the valence band or from distant atoms. The S vacancy (−), interstitial S (2−), interstitial S (−) and Sn on S (−) are left out, since each doesn't hold that charge here, and gives electrons to the conduction band or to distant atoms. Whether a defect holds a charge was tested only in PBEsol or r²SCAN, so a state that is left out might be held with the Fermi level between r²SCAN's band edge and HSE06's. The n-type limit lies beyond r²SCAN's own band edge, so such a state could pin the Fermi level sooner. A hole or an electron in a wide orbital that is made of a band's own states is taken to move with that band's edge from r²SCAN to HSE06. The formation energies above include that change, which is 0.38 eV for Sn on S (2−). Far inside a band, a charge state that wasn't calculated can form first. So may one that the defect doesn't hold at the band's edge. Such a limit can therefore be too hopeful, by up to about 1 eV."]}, "run_times": {"this_property": ["Our DFT code, r²SCAN single point, 2 runs (6 atoms): 9 s (98 k-points) and 13 s (400 k-points) on 4 vCPUs (Intel Xeon).", "Our DFT code, r²SCAN single point with band energies, 4 runs (6 atoms): from 7 s (192 k-points, bands at 4 k-points) to 19 s (98 k-points, bands at 64 k-points) on 4 vCPUs, summing to 45 s.", "Our DFT code, HSE06 single point with band energies (6 atoms, 98 k-points, bands at 4 k-points): 38 s on 16 vCPUs (AMD EPYC).", "Our DFT code, r²SCAN DFPT Γ-point phonons, permittivity and Born charges with their ground state (6 atoms, 192 k-points, further k-points of its own for the field's response): 18 s on 16 vCPUs (AMD EPYC).", "pydefect, finite-size charge corrections, 39 runs: 2 to 3 s each on 4 vCPUs, summing to 1.7 min.", "Its runs, timed or not, include those on the perfect crystal, and any on an element, but not those behind its hull of competing phases."]}}